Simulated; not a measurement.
{"formula": "Ni2Ge3O8", "space_group": "C2/m", "property": "electronic permittivity and Born charges", "method": {"name": "HSE06 perturbation theory, with the ions held, on the structure from r²SCAN+U (U = 2.4 eV on Ni), in its magnetic order", "program": "dft", "known_error": "In our tests of HSE06 on 15 magnetic insulators, beside four in which it gave no value or didn't finish, the electronic permittivity was typically 6% from the measured one, and no crystal's mean error was much over 10%, except in two compounds of Eu, whose values were 20 and 51% too high."}, "notes": ["The indices and the reflectance, at normal incidence, hold well below the gap and above the vibrations, and the polarisability is by Clausius and Mossotti's relation. A single permittivity is a mean over directions, and the single index and the reflectance follow from the mean electronic permittivity. The principal indices are listed lowest first, and the birefringence is their spread.", "Tensors have x along a and y in the plane of a and b, and a Born tensor is that of the atom at its site's listed position, with a row for each direction of the field. An element's sites are numbered in the structure's order.", "The structure's stability wasn't tested in HSE06.", "The remaining notes are on the crystal's structure and ground state.", "In our tests on oxides of divalent Mn or Ni, the gap in r²SCAN with a U was mostly too narrow, by up to 1.8 eV.", "r²SCAN+U can choose the wrong magnetic order, or give one to a crystal that really has none."], "caution": "Some of these results are doubtful; see the notes after them.", "structure": {"cell": {"a": 9.603, "b": 5.705, "c": 4.893, "beta": 97.6}, "sites": [["Ni", "4i", 0.2898, 0, 0.9388], ["Ge", "2a", 0, 0, 0], ["Ge", "4h", 0, 0.2592, 0.5], ["O", "4i", 0.1002, 0, 0.3523], ["O", "4i", 0.3939, 0, 0.6176], ["O", "8j", 0.1152, 0.2269, 0.853]], "relaxed_in": "r²SCAN+U (U = 2.4 eV on Ni)", "starting_structure": "a calculated one from the Alexandria database"}, "values": {"electronic_permittivity": 3.77, "refractive_index": 1.94, "principal_refractive_indices": [1.898, 1.949, 1.978], "birefringence": 0.08, "reflectance_below_the_gap": 0.103, "electronic_polarisability_Å3_per_formula_unit": 15.2, "electronic_permittivity_tensor": [[3.61, 0, -0.03], [0, 3.91, 0], [-0.03, 0, 3.8]], "born_charges_e": [{"site": "Ni", "mean": 2.2, "tensor": [[2.55, 0, 0.06], [0, 2.23, 0], [0.11, 0, 1.83]]}, {"site": "Ge1", "mean": 3.76, "tensor": [[3.52, 0, -0.99], [0, 3.7, 0], [-0.34, 0, 4.06]]}, {"site": "Ge2", "mean": 3.91, "tensor": [[2.88, 0, 0.51], [0, 4.46, 0], [0, 0, 4.38]]}, {"site": "O1", "mean": -2.03, "tensor": [[-1.55, 0, 0.12], [0, -2.17, 0], [0.26, 0, -2.38]]}, {"site": "O2", "mean": -1.92, "tensor": [[-1.75, 0, 0.44], [0, -2.23, 0], [0.51, 0, -1.76]]}, {"site": "O3", "mean": -2.02, "tensor": [[-1.95, -0.18, -0.32], [-0.22, -2.06, 0.14], [-0.35, 0.09, -2.05]]}]}, "ground_state": {"method": "r²SCAN+U", "program": "dft", "energy_above_hull_meV_per_atom": 78, "magnetic_order": "antiferromagnetic"}, "notes_on_the_results": {"notes": ["The field's k-mesh was a little too coarse. So HSE06's response is corrected by half of the change that PBEsol+U shows from that mesh to a converged one, since HSE06's electronic permittivity changed by about that share in our tests. Uncorrected, the mean electronic permittivity is 3.75."]}, "run_times": {"this_property": ["HSE06 single point (26 atoms, 12 k-points, spin-polarised): 35 s on 16 vCPUs (AMD EPYC).", "HSE06 DFPT permittivity and Born charges with their ground state (26 atoms, 12 k-points, spin-polarised): 24 min on 16 vCPUs (AMD EPYC).", "PBEsol+U single point, 2 runs (26 atoms, spin-polarised): 24 s (144 k-points) and 29 s (36 k-points) on 4 vCPUs.", "PBEsol+U single point with band energies (26 atoms, 144 k-points, bands at 102 k-points, spin-polarised): 23 s on 16 vCPUs (AMD EPYC).", "PBEsol+U single point with band energies (26 atoms, 144 k-points, bands at 6 k-points, spin-polarised): 75 s on 4 vCPUs (Intel Xeon Platinum 8488C).", "PBEsol+U DFPT permittivity and Born charges with their ground state (26 atoms, 12 k-points, spin-polarised): 6.0 min on 4 vCPUs (AMD EPYC 9R45).", "PBEsol+U DFPT permittivity and Born charges with their ground state (26 atoms, 75 k-points, 144-point k-mesh for the field's response in a reduced basis, spin-polarised): 5.8 min on 16 vCPUs (AMD EPYC).", "Together these used 8.7 vCPU-hours."]}}